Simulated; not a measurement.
{"formula": "In2(CN2)3", "space_group": "R-3c", "property": "point defect", "of": {"defect": "In on N's site"}, "method": {"name": "HSE06 supercell at one k-point, with the atoms held where r²SCAN left them after a search in PBEsol, and corrected for its size", "program": "VASP 6.6.1, with our DFT code for the band gap and the permittivities, and pydefect 0.10.1 for the correction"}, "notes": ["Charges from +4 to −2 were calculated, in a supercell of 66 atoms whose images lie 10.3 Å apart. There, at one mean-value k-point, away from Γ, VASP relaxed 23 defect structures with PBEsol, and then, with r²SCAN, the best at each charge that the defect held. A relaxation stops, often at its first step in the second functional, once it is predicted to gain under 4 meV more in the first or 8 meV in the second, and that gain is counted. One that runs out of steps may have up to 50 meV left. The size correction (after Kumagai and Oba) uses a static permittivity of 6.3 to 14.2 by axis.", "VASP then ran HSE06 on six of the defect's structures and on the perfect cell, with the atoms held. Those are the states that were stable in r²SCAN or might become so, and the hybrid hasn't tested any other charge. The valence-band top is the perfect cell's highest level, moved by r²SCAN's step from its k-point to the true top, and the gap of 3.4 eV is HSE06's by our DFT code.", "The remaining notes are on the crystal's structure and ground state.", "The gap in r²SCAN is typically 20 to 30% too narrow, by our tests."], "caution": "Some of these results are doubtful; see the notes after them.", "structure": {"cell": {"a": 6.094, "c": 28.914}, "sites": [["In", "12c", 0, 0, 0.1638], ["C", "18e", 0.303, 0, 0.25], ["N", "36f", 0.0047, 0.3987, 0.9574]], "relaxed_in": "r²SCAN", "starting_structure": "a calculated one from the Alexandria database"}, "values": {"host_band_gap_eV": 3.37, "stable_charges": null, "transition_levels": [{"charges": "+4/+2", "above_valence_band_eV": 1.28, "below_conduction_band_eV": 2.09}, {"charges": "+2/0", "above_valence_band_eV": null, "below_conduction_band_eV": null}]}, "ground_state": {"method": "r²SCAN", "program": "our DFT code", "energy_above_hull_meV_per_atom": 0, "magnetic_order": "none"}, "notes_on_the_results": {"notes": ["As the Fermi level rises through the gap, the defect's charge seems to go from +4 to +2, then 0. (+4/+2) lies 1.28 eV above the valence-band top and 2.09 eV below the conduction-band bottom. It takes more than one electron at once (negative U), and there the charge +3 lies 0.29 eV higher. (+2/0) isn't settled: at a charge of +1, the study in r²SCAN, with self-interaction taken out, traps its electron, and the hybrid binds it less than that study does, and by under 0.6 eV if at all, on a structure from that study. Whatever that state's energy, the charges +2 and 0 cross 2.57 eV above the valence-band top and 0.80 eV below the conduction-band bottom. The charge of 0 may not be stable at all, since the state at a charge of +1 may lie lower. No negative state was found to be stable in the gap (though the crossing (0/−2) lies only 0.07 eV inside the conduction band).", "Counting from the valence-band top, the study from r²SCAN's energies, in the same gap, has (+4/+2) at 1.21 eV; (+2/+1) at 2.43 eV; (+1/0) at 2.55 eV. That study's energy at a charge of +1 isn't plain r²SCAN's, whose self-interaction tends to spread a carrier. The trapped electron's energy is taken from its orbital, as calculated in the same structure without that carrier. Not all of that study's levels are settled.", "At a charge of 0, it has 5 N at 2.56 to 2.86 Å, where N had 1 C at 1.22 Å (of which 1 C is now 3.70 Å away), and lies 2.5 Å off the site, and one C atom has moved 1.0 Å off its site. At a charge of +2, it has 5 N at 2.58 to 2.86 Å and 1 C at 3.08 Å, where N had 1 C at 1.22 Å, and lies 2.6 Å off the site. At a charge of +4, it has 5 N at 2.27 to 2.31 Å and 1 C at 2.38 Å, where N had 1 C at 1.22 Å, and lies 2.7 Å off the site, and one C atom has moved 0.8 Å off its site.", "At a charge of +3, HSE06 leaves a force of 0.8 eV/Å, net of any in the perfect cell, on an atom of a localised state that misses being stable by 0.29 eV, so that state might gain up to some tenths of an eV by relaxing. With self-interaction taken out, the study in r²SCAN traps an electron 0.93 eV from the conduction-band bottom, at a charge of +1. Methods can differ by half an eV or more on such a carrier, even on one structure.", "These further numbers aren't settled. A state at a charge of +1 isn't counted, since a carrier is bound less than in r²SCAN with its self-interaction taken out. If it is counted, then by HSE06's own states, at +4, +3, +2, +1, 0 and −2, the metastable (+2/+1) lies 0.42 eV below the conduction-band bottom.", "No charge more positive than +4 was calculated, though it may reach one, so a level may be missing. At a charge of 0, +2 and +4 it has moved so far that it is really an interstitial beside a vacancy. Only the nearest neighbours are listed, so longer bonds may be left out.", "HSE06 often makes so wide a gap too narrow, by a few tenths of an eV or, in the widest, by over 2 eV, so levels may lie further from one edge or both than is given, and one just inside the true gap may be missed."], "on_the_method": {"known_error": "This sort of defect wasn't checked systematically, but donors' levels deeper than 0.1 eV were 0.3 eV from measured ones on average, and anion vacancies' 0.5 eV."}}, "run_times": {"this_property": ["Our DFT code, r²SCAN single point (22 atoms, 32 k-points): 6 s on 4 vCPUs (Intel Xeon Platinum 8375C).", "Our DFT code, HSE06 single point with band energies (22 atoms, 32 k-points, bands at 1 k-point): 28 s on 16 vCPUs (AMD EPYC).", "Our DFT code, r²SCAN single point with band energies (22 atoms, 64 k-points, bands at 4 k-points): 2 s on one H100 GPU.", "Our DFT code, r²SCAN DFPT Γ-point phonons, permittivity and Born charges with their ground state (22 atoms, 49 k-points, further k-points of its own for the field's response): 2.1 min on 4 vCPUs (AMD EPYC).", "pydefect, finite-size charge corrections, 34 runs: 2 to 4 s each on 4 vCPUs, summing to 76 s.", "Its runs, timed or not, include those on the perfect crystal, and the semilocal search for the defect's structures."]}}